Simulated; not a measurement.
{"material": "amorphous Hf₄₄Y₃₁Al₂₅ oxide", "nominal_atomic_percent": {"Al": 9.19, "Hf": 16.18, "O": 63.24, "Y": 11.4}, "how_its_cells_were_made": "The learned potential PET-MAD-S 1.6 cooled 6 melts of about 99 atoms (starting temperature 4300 to 4500 K) at 95 to 300 K/ps, with its pressure corrected to DFT's, to 45% of their starting temperature, and then to 300 K in a few ps. VASP, in r²SCAN+rVV10 without spin, then relaxed each glass's atoms and volume at 0 K. Springs kept the hot anions from pairing. So fast a quench leaves more disorder than a real glass has, and the composition may really crystallise or unmix.", "cell": "Number 2 of 6. One cell's values scatter about the glass's.", "atoms_in_the_cell": {"Al": 9, "Hf": 16, "O": 62, "Y": 11}, "structure": {"method": "A learned potential's quench, last relaxed in r²SCAN+rVV10 by our DFT code.", "cubic_cell_side_angstrom": 10.708, "positions_angstrom": {"Al": [[5.14, 4.47, 6.5], [9.07, 8.25, 5.57], [8.22, 5.07, 5.35], [4.26, 3.59, 1.67], [9.49, 8.36, 9.93], [10.09, 3.36, 7.24], [1.73, 6.69, 9.6], [3.96, 1.18, 10.57], [5.0, 2.03, 3.74]], "Hf": [[5.26, 9.81, 4.15], [1.3, 9.2, 0.81], [1.33, 4.27, 0.87], [4.48, 8.76, 10.32], [10.43, 3.5, 3.72], [4.45, 0.32, 7.51], [10.04, 6.86, 2.1], [0.06, 0.83, 5.72], [4.88, 5.59, 9.75], [2.72, 3.0, 5.2], [8.3, 0.07, 7.8], [1.12, 9.1, 7.61], [6.98, 0.05, 10.67], [6.25, 7.55, 2.19], [0.92, 8.65, 4.29], [9.51, 5.02, 9.55]], "O": [[9.76, 9.85, 4.84], [9.81, 4.31, 5.73], [8.32, 4.23, 3.79], [8.16, 1.31, 9.45], [1.17, 1.87, 4.34], [3.13, 2.5, 0.73], [5.32, 6.24, 6.38], [7.0, 4.28, 6.35], [0.0, 7.9, 6.31], [5.03, 3.12, 5.23], [8.56, 3.83, 0.25], [8.23, 6.71, 5.83], [5.69, 1.56, 10.67], [5.56, 5.83, 2.91], [7.05, 8.92, 3.58], [1.35, 7.51, 2.42], [8.03, 6.61, 1.74], [8.99, 6.91, 9.1], [3.41, 2.93, 3.29], [2.76, 5.19, 9.72], [3.37, 1.5, 6.35], [3.03, 4.92, 1.69], [9.34, 1.74, 4.23], [2.35, 7.33, 5.02], [9.12, 1.7, 6.75], [9.95, 8.53, 0.94], [6.05, 9.29, 0.97], [6.48, 0.86, 4.15], [7.97, 9.07, 6.76], [6.83, 5.44, 9.19], [10.38, 10.51, 7.64], [4.85, 3.97, 8.25], [8.37, 0.62, 1.31], [3.04, 4.55, 6.49], [0.26, 4.84, 8.03], [1.17, 9.97, 2.79], [0.91, 2.5, 6.86], [1.5, 10.03, 5.73], [4.94, 7.45, 8.73], [0.59, 3.29, 9.99], [8.76, 3.66, 8.33], [5.1, 7.01, 0.54], [5.51, 10.12, 9.18], [3.51, 1.46, 8.93], [0.47, 2.66, 1.93], [9.88, 7.54, 3.94], [1.95, 7.1, 7.87], [0.49, 8.59, 9.5], [4.06, 0.51, 3.44], [8.24, 9.49, 9.49], [5.76, 2.89, 2.45], [5.4, 4.22, 0.37], [6.49, 1.1, 7.23], [3.06, 9.54, 8.02], [4.47, 8.29, 3.15], [0.77, 0.33, 0.41], [3.36, 10.33, 0.54], [4.87, 9.52, 6.04], [10.57, 4.96, 2.24], [2.63, 7.87, 10.6], [1.37, 4.5, 4.42], [0.41, 6.0, 10.69]], "Y": [[2.47, 3.33, 8.41], [3.31, 6.43, 3.18], [6.77, 3.14, 9.25], [3.83, 7.68, 6.76], [9.91, 1.78, 0.15], [0.98, 5.81, 6.21], [7.16, 4.46, 1.91], [7.36, 2.32, 5.53], [2.12, 1.16, 2.36], [7.07, 7.08, 7.72], [8.4, 10.67, 3.29]]}}, "density": {"method": "The volume that VASP's r²SCAN+rVV10 gave after the learned potential's quench.", "known_error": "It was 4% from the measured density (root mean square) in 45 oxide glasses and dense films.", "g_per_cm3": 6.86}, "thermal_conductivity": {"method": "Calculated by the harmonic theory of Allen and Feldman, in r²SCAN+rVV10 without spin, by our plane-wave PAW DFT code. That relaxed the cell's atoms again at its volume, to 0.003 eV/Å, and found its force constants by perturbation theory, at 500 eV and Γ. They were interpolated to 4×4×4 wavevectors, with the long-ranged forces of the Born charges. A mode's diffusivity sums its couplings to the others by the heat flux, and we gave that sum's delta function a Gaussian's standard deviation of 1.2 meV, which is four spacings of the lower half of the modes. The modes have Bose–Einstein statistics, and the structure is frozen at every temperature. Anharmonicity, the long free paths of sound waves, any electrons' heat and a film's interfaces are left out.", "known_error": "It usually reads low, and it failed its check on films. For about 55 bulk oxide glasses at room temperature, it gave a median 0.8 of the measured value, and 0.65 to 1.1 for eight in ten. About a quarter of those were measured as diffusivities, which we multiplied by our own heat capacities. For 19 oxide and nitride films the median was 0.8 too, but that range was 0.5 to 1.6, and it predicted the changes between one laboratory's films no better than assuming none. In–Zn and In–Ga–Zn oxides read 0.45 to 0.75, and no oxide of Hf or Zr could be checked. Other temperatures are nearly unchecked, and the cold values can be much lower still, as Si₃N₄'s was at 100 K.", "cautions": ["Some of these results are doubtful; see the notes after them."], "at_300_k_w_per_m_k": 0.832, "along_x_y_and_z_at_300_k_w_per_m_k": [0.827, 0.876, 0.794], "by_temperature_w_per_m_k": {"100 K": 0.392, "150 K": 0.553, "200 K": 0.676, "250 K": 0.767, "300 K": 0.832, "400 K": 0.915, "500 K": 0.961, "600 K": 0.988}, "notes_on_the_results": {"cautions": ["In this cell, some interpolated modes away from Γ are imaginary, and are left out."]}}, "dielectric_response": {"method": "Perturbation theory in r²SCAN+rVV10 by our DFT code, on a shifted 2×2×2 mesh, with the ions' part from the harmonic modes at Γ. One soft mode can dominate that part in a cell.", "known_error": "These weren't themselves checked against measurements. In 356 oxide cells both constants were a median 2% above those of a method in VASP, whose static constant erred by about 25% against measured oxides. That one was 1.6 to 1.8 times too high for five of nine films with much La or Zr, and only 0.4 to 0.6 of the four highest measured constants, those of Nb₂O₅, SrTa₂O₆, LaLuO₃ and a bismuth borate.", "electronic_dielectric_constant": 3.86, "static_dielectric_constant": 16.4, "mean_born_charges_e": {"Al": 2.92, "Hf": 4.73, "O": -2.32, "Y": 3.84}}, "notes_on_the_results": {"remarks": ["1 of the 6 melts showed Bragg peaks at first, and ended amorphous only when cooled again, faster."]}, "run_times": ["r²SCAN+rVV10 relaxation, perturbation theory with a field and Allen–Feldman sums in our DFT code (98 atoms): 608 s on 16 vCPUs (AMD EPYC)."]}